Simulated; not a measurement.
{"material": "amorphous Tb₀.₇La₀.₃O₁.₅ on GaN", "family": "amorphous insulators on GaN and silicon carbide", "design": {"channel": "GaN", "host": "Tb", "guest": "La", "share": 0.3, "nitrogen": 0}, "what": "one periodic stack of amorphous Tb₀.₇La₀.₃O₁.₅ and GaN(0001), with two interfaces", "formula": "Ga120La12Tb28H18N120O69", "method": "Quenched from the melt with the learned potential PET-MAD, and partly relaxed in r²SCAN (our DFT code) with the channel's inner planes held. The barriers use this stack's line-up, HSE06 edges for the channel, and dielectric-dependent PBE0 edges for the vibrating glass. The channel is two mirrored halves, whose backs are capped with hydrogen and face each other across a gap.", "check_against_measurements": {"summary": "Barriers for holes were compared with 18 photoemission values from three groups, mostly of simple oxides on GaN. A change of insulator within one group's values was 0.63 eV off, against 1.03 eV for predicting no change, but among the metal oxides alone it was hardly better than predicting no change. Barriers for electrons failed the same check (1.6 eV off, no better than no change), and oxynitrides, the interface's own dipole and the other properties are unchecked.", "properties": {"barrier for holes": {"bar": "missed, with an error in a change of 0.63 eV, where 0.5 was allowed and predicting no change gives 1.03", "least_change_taken_as_resolved": "0.65 eV"}}, "failed": {"barrier for electrons": "an error in a change of 1.63 eV, against a bar of 0.50 and 1.60 for predicting no change"}}, "known_limit": "Against 12 measured cases on GaN and SiC, ten of this method's conduction edges were within about 0.8 eV, as often high as low. MgO's was about 3 eV too low, and that of an oxide of Al and Ti 1.5 eV too high. So a change in the barrier for electrons between insulators was no better than predicting none. Where our DFT code holds a lanthanide's 4f shell in the core, it uses pslibrary's PAW files with an added f projector. That projector was set by agreement with VASP, so a repeat in VASP isn't wholly independent.", "caveats": ["The learned potential treated Tb as Y. DFT has Tb with its 4f shell in the core, so the edges leave out any 4f levels.", "By our own rule, a cell is partly crystallised if its cations' strongest Bragg peak is over half a perfect crystal's. Glassy ones have 0.15 to 0.4 of it, and some lie between.", "The hybrid's gaps of these glasses can miss those of real films by about 2 eV either way. Silica's is 9.9 eV against a measured 8.9 (Afanas'ev and Stesmans, 2000), and MgO's barriers on GaN are 2.3 eV for holes and 0.1 for electrons, against a measured 1.2 and 2.8 (Supardan and colleagues, 2019)."], "quench_ps": 13.8, "partly_crystallised": false, "strongest_bragg_peak_of_the_cations": 0.275, "barriers_ev": {"electrons": 1.779, "holes": 0.416}, "r2scan_gap_at_one_k_point_ev": 2.276, "largest_force_left_ev_angstrom": 0.084, "structure_from_learned_potential": {"lattice_angstrom": [[9.567, 5.524, 0.0], [-9.567, 5.524, 0.0], [0.0, 0.0, 48.885]], "sites_fractional": [["Ga", 0.0011, 0.4999, 0.5749], ["Ga", 0.1655, 0.8282, 0.5754], ["Ga", 1.0, 0.9963, 0.5762], ["Ga", 0.166, 0.3313, 0.5666], ["Ga", 0.3349, 0.6646, 0.5733], ["Ga", 0.3331, 0.1643, 0.5732], ["Ga", 0.4991, 0.4919, 0.5753], ["Ga", 0.6695, 0.8373, 0.5737], ["Ga", 0.5007, 0.9984, 0.5663], ["Ga", 0.6692, 0.3291, 0.574], ["Ga", 0.8305, 0.6634, 0.5777], ["Ga", 0.8385, 0.1652, 0.5742], ["N", 0.1679, 0.6646, 0.5609], ["N", 0.3316, 0.9962, 0.5604], ["N", 0.165, 0.1628, 0.5606], ["N", 0.3356, 0.4969, 0.5604], ["N", 0.5008, 0.8316, 0.5597], ["N", 0.5017, 0.329, 0.5607], ["N", 0.6635, 0.6644, 0.5624], ["N", 0.838, 0.9997, 0.5606], ["N", 0.671, 0.1635, 0.5601], ["N", 0.8335, 0.4991, 0.5617], ["N", 0.9988, 0.8296, 0.5623], ["N", 0.0005, 0.334, 0.5599], ["Ga", 0.1663, 0.6665, 0.5211], ["Ga", 0.331, 0.9988, 0.52], ["Ga", 0.1656, 0.164, 0.5201], ["Ga", 0.3356, 0.5011, 0.52], ["Ga", 0.5005, 0.8317, 0.5196], ["Ga", 0.5007, 0.3334, 0.5209], ["Ga", 0.6671, 0.6662, 0.5219], ["Ga", 0.8345, 1.0, 0.521], ["Ga", 0.669, 0.1683, 0.5199], ["Ga", 0.8337, 0.5011, 0.5216], ["Ga", 0.9989, 0.8321, 0.522], ["Ga", 0.9985, 0.334, 0.5199], ["N", 0.0, 0.5, 0.5077], ["N", 0.1667, 0.8333, 0.5077], ["N", 0.0, 0.0, 0.5077], ["N", 0.1667, 0.3333, 0.5077], ["N", 0.3333, 0.6667, 0.5077], ["N", 0.3333, 0.1667, 0.5077], ["N", 0.5, 0.5, 0.5077], ["N", 0.6667, 0.8333, 0.5077], ["N", 0.5, 0.0, 0.5077], ["N", 0.6667, 0.3333, 0.5077], ["N", 0.8333, 0.6667, 0.5077], ["N", 0.8333, 0.1667, 0.5077], ["Ga", 0.0, 0.5, 0.4677], ["Ga", 0.1667, 0.8333, 0.4677], ["Ga", 0.0, 0.0, 0.4677], ["Ga", 0.1667, 0.3333, 0.4677], ["Ga", 0.3333, 0.6667, 0.4677], ["Ga", 0.3333, 0.1667, 0.4677], ["Ga", 0.5, 0.5, 0.4677], ["Ga", 0.6667, 0.8333, 0.4677], ["Ga", 0.5, 0.0, 0.4677], ["Ga", 0.6667, 0.3333, 0.4677], ["Ga", 0.8333, 0.6667, 0.4677], ["Ga", 0.8333, 0.1667, 0.4677], ["N", 0.1667, 0.6667, 0.4546], ["N", 0.3333, 1.0, 0.4546], ["N", 0.1667, 0.1667, 0.4546], ["N", 0.3333, 0.5, 0.4546], ["N", 0.5, 0.8333, 0.4546], ["N", 0.5, 0.3333, 0.4546], ["N", 0.6667, 0.6667, 0.4546], ["N", 0.8333, 1.0, 0.4546], ["N", 0.6667, 0.1667, 0.4546], ["N", 0.8333, 0.5, 0.4546], ["N", 0.0, 0.8333, 0.4546], ["N", 1.0, 0.3333, 0.4546], ["Ga", 0.1667, 0.6667, 0.4146], ["Ga", 0.3333, 1.0, 0.4146], ["Ga", 0.1667, 0.1667, 0.4146], ["Ga", 0.3333, 0.5, 0.4146], ["Ga", 0.5, 0.8333, 0.4146], ["Ga", 0.5, 0.3333, 0.4146], ["Ga", 0.6667, 0.6667, 0.4146], ["Ga", 0.8333, 1.0, 0.4146], ["Ga", 0.6667, 0.1667, 0.4146], ["Ga", 0.8333, 0.5, 0.4146], ["Ga", 0.0, 0.8333, 0.4146], ["Ga", 1.0, 0.3333, 0.4146], ["N", 0.0, 0.5, 0.4015], ["N", 0.1667, 0.8333, 0.4015], ["N", 0.0, 0.0, 0.4015], ["N", 0.1667, 0.3333, 0.4015], ["N", 0.3333, 0.6667, 0.4015], ["N", 0.3333, 0.1667, 0.4015], ["N", 0.5, 0.5, 0.4015], ["N", 0.6667, 0.8333, 0.4015], ["N", 0.5, 0.0, 0.4015], ["N", 0.6667, 0.3333, 0.4015], ["N", 0.8333, 0.6667, 0.4015], ["N", 0.8333, 0.1667, 0.4015], ["Ga", 0.0, 0.5, 0.3614], ["Ga", 0.1667, 0.8333, 0.3614], ["Ga", 0.0, 0.0, 0.3614], ["Ga", 0.1667, 0.3333, 0.3614], ["Ga", 0.3333, 0.6667, 0.3614], ["Ga", 0.3333, 0.1667, 0.3614], ["Ga", 0.5, 0.5, 0.3614], ["Ga", 0.6667, 0.8333, 0.3614], ["Ga", 0.5, 0.0, 0.3614], ["Ga", 0.6667, 0.3333, 0.3614], ["Ga", 0.8333, 0.6667, 0.3614], ["Ga", 0.8333, 0.1667, 0.3614], ["N", 0.1667, 0.6667, 0.3483], ["N", 0.3333, 1.0, 0.3483], ["N", 0.1667, 0.1667, 0.3483], ["N", 0.3333, 0.5, 0.3483], ["N", 0.5, 0.8333, 0.3483], ["N", 0.5, 0.3333, 0.3483], ["N", 0.6667, 0.6667, 0.3483], ["N", 0.8333, 1.0, 0.3483], ["N", 0.6667, 0.1667, 0.3483], ["N", 0.8333, 0.5, 0.3483], ["N", 0.0, 0.8333, 0.3483], ["N", 1.0, 0.3333, 0.3483], ["H", 0.3333, 1.0, 0.3275], ["H", 0.1667, 0.1667, 0.3275], ["H", 0.3333, 0.5, 0.3275], ["H", 0.5, 0.8333, 0.3275], ["H", 0.6667, 0.6667, 0.3275], ["H", 0.6667, 0.1667, 0.3275], ["H", 0.8333, 0.5, 0.3275], ["H", 0.0, 0.8333, 0.3275], ["H", 1.0, 0.3333, 0.3275], ["Ga", 0.0074, 0.5008, 0.0001], ["Ga", 0.1671, 0.8326, 0.0003], ["Ga", 0.0052, 0.9995, 0.0005], ["Ga", 0.1633, 0.3314, 0.0014], ["Ga", 0.3363, 0.6649, 0.0112], ["Ga", 0.3367, 0.1758, 0.9989], ["Ga", 0.5024, 0.508, 0.9997], ["Ga", 0.6709, 0.8358, 0.9976], ["Ga", 0.4969, 0.0008, 0.998], ["Ga", 0.6663, 0.3361, 0.9997], ["Ga", 0.8314, 0.6704, 0.0012], ["Ga", 0.8336, 0.168, 0.9976], ["N", 0.169, 0.6679, 0.0146], ["N", 0.3333, 0.0045, 0.0124], ["N", 0.1684, 0.1676, 0.0137], ["N", 0.3323, 0.4961, 0.0152], ["N", 0.5034, 0.8364, 0.0127], ["N", 0.5024, 0.3402, 0.0128], ["N", 0.6658, 0.6714, 0.014], ["N", 0.8365, 0.0028, 0.0119], ["N", 0.6657, 0.1661, 0.0118], ["N", 0.838, 0.5023, 0.0123], ["N", 0.0018, 0.832, 0.0139], ["N", 0.9962, 0.3316, 0.0135], ["Ga", 0.1638, 0.6668, 0.0547], ["Ga", 0.3338, 0.0013, 0.0524], ["Ga", 0.1671, 0.1661, 0.0532], ["Ga", 0.3334, 0.4962, 0.0549], ["Ga", 0.5047, 0.8378, 0.0537], ["Ga", 0.5003, 0.3339, 0.0527], ["Ga", 0.6664, 0.6675, 0.0532], ["Ga", 0.8341, 0.0009, 0.0522], ["Ga", 0.6673, 0.1669, 0.0522], ["Ga", 0.8336, 0.5001, 0.0526], ["Ga", 0.0, 0.8333, 0.0534], ["Ga", 0.9987, 0.3324, 0.0531], ["N", 0.0, 0.5, 0.0662], ["N", 0.1667, 0.8333, 0.0662], ["N", 0.0, 0.0, 0.0662], ["N", 0.1667, 0.3333, 0.0662], ["N", 0.3333, 0.6667, 0.0662], ["N", 0.3333, 0.1667, 0.0662], ["N", 0.5, 0.5, 0.0662], ["N", 0.6667, 0.8333, 0.0662], ["N", 0.5, 0.0, 0.0662], ["N", 0.6667, 0.3333, 0.0662], ["N", 0.8333, 0.6667, 0.0662], ["N", 0.8333, 0.1667, 0.0662], ["Ga", 0.0, 0.5, 0.1063], ["Ga", 0.1667, 0.8333, 0.1063], ["Ga", 0.0, 0.0, 0.1063], ["Ga", 0.1667, 0.3333, 0.1063], ["Ga", 0.3333, 0.6667, 0.1063], ["Ga", 0.3333, 0.1667, 0.1063], ["Ga", 0.5, 0.5, 0.1063], ["Ga", 0.6667, 0.8333, 0.1063], ["Ga", 0.5, 0.0, 0.1063], ["Ga", 0.6667, 0.3333, 0.1063], ["Ga", 0.8333, 0.6667, 0.1063], ["Ga", 0.8333, 0.1667, 0.1063], ["N", 0.1667, 0.6667, 0.1194], ["N", 0.3333, 1.0, 0.1194], ["N", 0.1667, 0.1667, 0.1194], ["N", 0.3333, 0.5, 0.1194], ["N", 0.5, 0.8333, 0.1194], ["N", 0.5, 0.3333, 0.1194], ["N", 0.6667, 0.6667, 0.1194], ["N", 0.8333, 1.0, 0.1194], ["N", 0.6667, 0.1667, 0.1194], ["N", 0.8333, 0.5, 0.1194], ["N", 0.0, 0.8333, 0.1194], ["N", 1.0, 0.3333, 0.1194], ["Ga", 0.1667, 0.6667, 0.1594], ["Ga", 0.3333, 1.0, 0.1594], ["Ga", 0.1667, 0.1667, 0.1594], ["Ga", 0.3333, 0.5, 0.1594], ["Ga", 0.5, 0.8333, 0.1594], ["Ga", 0.5, 0.3333, 0.1594], ["Ga", 0.6667, 0.6667, 0.1594], ["Ga", 0.8333, 1.0, 0.1594], ["Ga", 0.6667, 0.1667, 0.1594], ["Ga", 0.8333, 0.5, 0.1594], ["Ga", 0.0, 0.8333, 0.1594], ["Ga", 1.0, 0.3333, 0.1594], ["N", 0.0, 0.5, 0.1725], ["N", 0.1667, 0.8333, 0.1725], ["N", 0.0, 0.0, 0.1725], ["N", 0.1667, 0.3333, 0.1725], ["N", 0.3333, 0.6667, 0.1725], ["N", 0.3333, 0.1667, 0.1725], ["N", 0.5, 0.5, 0.1725], ["N", 0.6667, 0.8333, 0.1725], ["N", 0.5, 0.0, 0.1725], ["N", 0.6667, 0.3333, 0.1725], ["N", 0.8333, 0.6667, 0.1725], ["N", 0.8333, 0.1667, 0.1725], ["Ga", 0.0, 0.5, 0.2125], ["Ga", 0.1667, 0.8333, 0.2125], ["Ga", 0.0, 0.0, 0.2125], ["Ga", 0.1667, 0.3333, 0.2125], ["Ga", 0.3333, 0.6667, 0.2125], ["Ga", 0.3333, 0.1667, 0.2125], ["Ga", 0.5, 0.5, 0.2125], ["Ga", 0.6667, 0.8333, 0.2125], ["Ga", 0.5, 0.0, 0.2125], ["Ga", 0.6667, 0.3333, 0.2125], ["Ga", 0.8333, 0.6667, 0.2125], ["Ga", 0.8333, 0.1667, 0.2125], ["N", 0.1667, 0.6667, 0.2256], ["N", 0.3333, 1.0, 0.2256], ["N", 0.1667, 0.1667, 0.2256], ["N", 0.3333, 0.5, 0.2256], ["N", 0.5, 0.8333, 0.2256], ["N", 0.5, 0.3333, 0.2256], ["N", 0.6667, 0.6667, 0.2256], ["N", 0.8333, 1.0, 0.2256], ["N", 0.6667, 0.1667, 0.2256], ["N", 0.8333, 0.5, 0.2256], ["N", 0.0, 0.8333, 0.2256], ["N", 1.0, 0.3333, 0.2256], ["H", 0.3333, 1.0, 0.2465], ["H", 0.1667, 0.1667, 0.2465], ["H", 0.3333, 0.5, 0.2465], ["H", 0.5, 0.8333, 0.2465], ["H", 0.6667, 0.6667, 0.2465], ["H", 0.6667, 0.1667, 0.2465], ["H", 0.8333, 0.5, 0.2465], ["H", 0.0, 0.8333, 0.2465], ["H", 1.0, 0.3333, 0.2465], ["O", 0.1648, 0.9392, 0.9003], ["O", 0.8888, 0.1428, 0.858], ["La", 0.6144, 0.1813, 0.691], ["Tb", 0.8378, 0.0101, 0.6369], ["O", 0.066, 0.0013, 0.6775], ["La", 0.1475, 0.9465, 0.8215], ["O", 0.3097, 0.0721, 0.784], ["Tb", 0.6874, 0.5911, 0.8237], ["O", 0.5081, 0.1478, 0.9011], ["O", 0.7862, 0.8674, 0.9055], ["O", 0.4425, 0.9665, 0.7092], ["Tb", 0.0552, 0.6202, 0.7077], ["O", 0.7523, 0.8016, 0.6641], ["O", 0.6711, 0.8699, 0.6106], ["O", 0.8121, 0.6525, 0.6148], ["O", 0.6708, 0.3421, 0.9621], ["O", 0.3896, 0.6762, 0.667], ["O", 0.6621, 0.2928, 0.6106], ["O", 0.0234, 0.9861, 0.9632], ["Tb", 0.4809, 0.2239, 0.812], ["O", 0.3157, 0.3766, 0.7679], ["O", 0.4833, 0.9822, 0.9608], ["O", 0.1779, 0.8152, 0.963], ["O", 0.6273, 0.4006, 0.7827], ["O", 0.8074, 0.6638, 0.9645], ["La", 0.8532, 0.6368, 0.658], ["O", 0.8319, 0.3511, 0.9166], ["La", 0.6469, 0.4114, 0.8836], ["Tb", 0.8156, 0.1794, 0.8187], ["Tb", 0.032, 0.3576, 0.9322], ["O", 0.5058, 0.5811, 0.801], ["O", 0.1735, 0.8256, 0.7369], ["O", 0.2071, 0.1966, 0.8211], ["La", 0.548, 0.5277, 0.7597], ["O", 0.3342, 0.1456, 0.7299], ["O", 0.236, 0.6109, 0.7256], ["O", 0.6038, 0.1267, 0.8006], ["Tb", 0.174, 0.9912, 0.6375], ["Tb", 0.793, 0.3415, 0.7686], ["O", 0.253, 0.4386, 0.8571], ["O", 0.0071, 0.0029, 0.6139], ["Tb", 0.2424, 0.9799, 0.6992], ["Tb", 0.9616, 0.7711, 0.8799], ["O", 0.0775, 0.7409, 0.7953], ["La", 0.8694, 0.8994, 0.7043], ["La", 0.3201, 0.7185, 0.9475], ["O", 0.3583, 0.6643, 0.6097], ["O", 0.1641, 0.3451, 0.9649], ["Tb", 0.3336, 0.3742, 0.9377], ["Tb", 0.4797, 0.9022, 0.8165], ["Tb", 0.3557, 0.9367, 0.8797], ["Tb", 0.8596, 0.521, 0.9446], ["Tb", 0.2065, 0.6721, 0.767], ["Tb", 0.2021, 0.9955, 0.942], ["Tb", 0.8814, 0.0151, 0.9384], ["Tb", 0.5004, 0.2963, 0.6342], ["La", 0.1032, 0.1868, 0.8665], ["O", 0.7842, 0.7179, 0.7835], ["Tb", 0.2925, 0.435, 0.8119], ["O", 0.1747, 0.8273, 0.6127], ["La", 0.4474, 0.7615, 0.7093], ["O", 0.0063, 0.4922, 0.6121], ["O", 0.6822, 0.8482, 0.9603], ["O", 0.3209, 0.1496, 0.61], ["O", 0.3805, 0.0215, 0.8372], ["O", 0.2524, 0.5122, 0.9195], ["O", 0.8676, 0.182, 0.6109], ["O", 0.3727, 0.7894, 0.9077], ["O", 0.4231, 0.8473, 0.7722], ["O", 0.041, 0.5199, 0.9624], ["O", 0.4848, 0.5411, 0.9635], ["La", 0.5387, 0.6696, 0.6356], ["O", 0.3386, 0.1966, 0.9611], ["O", 0.9589, 0.5381, 0.7497], ["O", 0.4828, 0.4628, 0.6128], ["O", 0.3855, 0.1182, 0.6645], ["O", 0.8374, 0.1712, 0.9589], ["O", 0.9592, 0.9237, 0.852], ["O", 0.81, 0.6115, 0.9101], ["O", 0.6492, 0.7859, 0.7333], ["O", 0.9865, 0.9664, 0.7512], ["O", 0.5022, 0.4972, 0.9069], ["Tb", 0.2037, 0.1561, 0.7602], ["O", 0.6831, 0.3938, 0.6634], ["Tb", 0.7343, 0.8974, 0.8613], ["Tb", 0.4402, 0.0404, 0.7527], ["O", 0.14, 0.7886, 0.6722], ["O", 0.8685, 0.166, 0.7771], ["O", 0.8936, 0.7072, 0.711], ["O", 0.7731, 0.1355, 0.6659], ["Tb", 0.6363, 0.1675, 0.9363], ["La", 0.7651, 0.923, 0.7728], ["La", 0.193, 0.6572, 0.6403], ["O", 0.6274, 0.6714, 0.8592], ["O", 0.2073, 0.5752, 0.8061], ["O", 0.5484, 0.3819, 0.8426], ["O", 0.6466, 0.2071, 0.737], ["O", 0.9749, 0.5011, 0.6692], ["Tb", 0.4082, 0.6135, 0.8799], ["O", 0.0676, 0.1903, 0.9153], ["Tb", 0.036, 0.5878, 0.8286], ["O", 0.1408, 0.7784, 0.8555], ["Tb", 0.8411, 0.3283, 0.6377], ["Tb", 0.9605, 0.7466, 0.7575], ["Tb", 0.6696, 0.6745, 0.9334], ["O", 0.6965, 0.9395, 0.8173], ["O", 0.8759, 0.3937, 0.8114], ["O", 0.849, 0.5842, 0.852], ["O", 0.4909, 0.8389, 0.8591]]}, "structure_after_r2scan": {"lattice_angstrom": [[9.567, 5.524, 0.0], [-9.567, 5.524, 0.0], [0.0, 0.0, 48.885]], "sites_fractional": [["Ga", 0.9991, 0.4988, 0.575], ["Ga", 0.1648, 0.8297, 0.575], ["Ga", 0.9976, 0.997, 0.5753], ["Ga", 0.1655, 0.3319, 0.5672], ["Ga", 0.3309, 0.6653, 0.5735], ["Ga", 0.3309, 0.1643, 0.573], ["Ga", 0.4993, 0.4958, 0.5756], ["Ga", 0.6685, 0.8372, 0.5744], ["Ga", 0.5005, 0.999, 0.5672], ["Ga", 0.6663, 0.3293, 0.5741], ["Ga", 0.8318, 0.6645, 0.5776], ["Ga", 0.8369, 0.1652, 0.5748], ["N", 0.1648, 0.6647, 0.5606], ["N", 0.3321, 0.9974, 0.5603], ["N", 0.1636, 0.1637, 0.5601], ["N", 0.3347, 0.4986, 0.5606], ["N", 0.4992, 0.8314, 0.56], ["N", 0.4998, 0.3312, 0.5608], ["N", 0.6646, 0.6659, 0.5624], ["N", 0.8349, 0.9999, 0.5605], ["N", 0.6699, 0.1645, 0.5602], ["N", 0.8316, 0.4983, 0.5616], ["N", 0.9984, 0.8309, 0.5618], ["N", 0.9995, 0.3332, 0.5601], ["Ga", 0.1658, 0.6664, 0.5212], ["Ga", 0.3314, 0.999, 0.5202], ["Ga", 0.1654, 0.1644, 0.5202], ["Ga", 0.3355, 0.5012, 0.5204], ["Ga", 0.5005, 0.8318, 0.5201], ["Ga", 0.5006, 0.3339, 0.5212], ["Ga", 0.6673, 0.6666, 0.5222], ["Ga", 0.8339, 0.0, 0.5212], ["Ga", 0.6688, 0.1682, 0.5203], ["Ga", 0.8334, 0.501, 0.5218], ["Ga", 0.9988, 0.8322, 0.5219], ["Ga", 0.9984, 0.3338, 0.5203], ["N", 0.0, 0.5, 0.5077], ["N", 0.1667, 0.8333, 0.5077], ["N", 0.0, 0.0, 0.5077], ["N", 0.1667, 0.3333, 0.5077], ["N", 0.3333, 0.6667, 0.5077], ["N", 0.3333, 0.1667, 0.5077], ["N", 0.5, 0.5, 0.5077], ["N", 0.6667, 0.8333, 0.5077], ["N", 0.5, 0.0, 0.5077], ["N", 0.6667, 0.3333, 0.5077], ["N", 0.8333, 0.6667, 0.5077], ["N", 0.8333, 0.1667, 0.5077], ["Ga", 0.0, 0.5, 0.4677], ["Ga", 0.1667, 0.8333, 0.4677], ["Ga", 0.0, 0.0, 0.4677], ["Ga", 0.1667, 0.3333, 0.4677], ["Ga", 0.3333, 0.6667, 0.4677], ["Ga", 0.3333, 0.1667, 0.4677], ["Ga", 0.5, 0.5, 0.4677], ["Ga", 0.6667, 0.8333, 0.4677], ["Ga", 0.5, 0.0, 0.4677], ["Ga", 0.6667, 0.3333, 0.4677], ["Ga", 0.8333, 0.6667, 0.4677], ["Ga", 0.8333, 0.1667, 0.4677], ["N", 0.1667, 0.6667, 0.4546], ["N", 0.3333, 1.0, 0.4546], ["N", 0.1667, 0.1667, 0.4546], ["N", 0.3333, 0.5, 0.4546], ["N", 0.5, 0.8333, 0.4546], ["N", 0.5, 0.3333, 0.4546], ["N", 0.6667, 0.6667, 0.4546], ["N", 0.8333, 1.0, 0.4546], ["N", 0.6667, 0.1667, 0.4546], ["N", 0.8333, 0.5, 0.4546], ["N", 0.0, 0.8333, 0.4546], ["N", 1.0, 0.3333, 0.4546], ["Ga", 0.1667, 0.6667, 0.4146], ["Ga", 0.3333, 1.0, 0.4146], ["Ga", 0.1667, 0.1667, 0.4146], ["Ga", 0.3333, 0.5, 0.4146], ["Ga", 0.5, 0.8333, 0.4146], ["Ga", 0.5, 0.3333, 0.4146], ["Ga", 0.6667, 0.6667, 0.4146], ["Ga", 0.8333, 1.0, 0.4146], ["Ga", 0.6667, 0.1667, 0.4146], ["Ga", 0.8333, 0.5, 0.4146], ["Ga", 0.0, 0.8333, 0.4146], ["Ga", 1.0, 0.3333, 0.4146], ["N", 0.0, 0.5, 0.4015], ["N", 0.1667, 0.8333, 0.4015], ["N", 0.0, 0.0, 0.4015], ["N", 0.1667, 0.3333, 0.4015], ["N", 0.3333, 0.6667, 0.4015], ["N", 0.3333, 0.1667, 0.4015], ["N", 0.5, 0.5, 0.4015], ["N", 0.6667, 0.8333, 0.4015], ["N", 0.5, 0.0, 0.4015], ["N", 0.6667, 0.3333, 0.4015], ["N", 0.8333, 0.6667, 0.4015], ["N", 0.8333, 0.1667, 0.4015], ["Ga", 0.0, 0.5, 0.3614], ["Ga", 0.1667, 0.8333, 0.3614], ["Ga", 0.0, 0.0, 0.3614], ["Ga", 0.1667, 0.3333, 0.3614], ["Ga", 0.3333, 0.6667, 0.3614], ["Ga", 0.3333, 0.1667, 0.3614], ["Ga", 0.5, 0.5, 0.3614], ["Ga", 0.6667, 0.8333, 0.3614], ["Ga", 0.5, 0.0, 0.3614], ["Ga", 0.6667, 0.3333, 0.3614], ["Ga", 0.8333, 0.6667, 0.3614], ["Ga", 0.8333, 0.1667, 0.3614], ["N", 0.1667, 0.6667, 0.3483], ["N", 0.3333, 1.0, 0.3483], ["N", 0.1667, 0.1667, 0.3483], ["N", 0.3333, 0.5, 0.3483], ["N", 0.5, 0.8333, 0.3483], ["N", 0.5, 0.3333, 0.3483], ["N", 0.6667, 0.6667, 0.3483], ["N", 0.8333, 1.0, 0.3483], ["N", 0.6667, 0.1667, 0.3483], ["N", 0.8333, 0.5, 0.3483], ["N", 0.0, 0.8333, 0.3483], ["N", 1.0, 0.3333, 0.3483], ["H", 0.3333, 1.0, 0.3275], ["H", 0.1667, 0.1667, 0.3275], ["H", 0.3333, 0.5, 0.3275], ["H", 0.5, 0.8333, 0.3275], ["H", 0.6667, 0.6667, 0.3275], ["H", 0.6667, 0.1667, 0.3275], ["H", 0.8333, 0.5, 0.3275], ["H", 0.0, 0.8333, 0.3275], ["H", 1.0, 0.3333, 0.3275], ["Ga", 0.0068, 0.5011, 0.0004], ["Ga", 0.1647, 0.8311, 0.0003], ["Ga", 0.0113, 0.0008, 0.9995], ["Ga", 0.1616, 0.331, 0.0009], ["Ga", 0.3366, 0.6661, 0.0112], ["Ga", 0.3371, 0.1789, 0.9993], ["Ga", 0.5004, 0.5091, 0.999], ["Ga", 0.6718, 0.8382, 0.9973], ["Ga", 0.4937, 0.0022, 0.998], ["Ga", 0.6666, 0.3371, 0.9998], ["Ga", 0.829, 0.6714, 0.0014], ["Ga", 0.8342, 0.1678, 0.9971], ["N", 0.1689, 0.6679, 0.0149], ["N", 0.3304, 0.0049, 0.0125], ["N", 0.1693, 0.1697, 0.014], ["N", 0.3305, 0.4962, 0.0149], ["N", 0.5034, 0.8387, 0.0123], ["N", 0.504, 0.3433, 0.0129], ["N", 0.6632, 0.6724, 0.0139], ["N", 0.8401, 0.0039, 0.0113], ["N", 0.6656, 0.166, 0.0115], ["N", 0.8379, 0.5038, 0.0124], ["N", 0.0005, 0.8316, 0.0139], ["N", 0.9951, 0.3314, 0.0135], ["Ga", 0.1638, 0.6668, 0.0546], ["Ga", 0.3331, 0.0014, 0.0524], ["Ga", 0.167, 0.1663, 0.0531], ["Ga", 0.3331, 0.4959, 0.0546], ["Ga", 0.505, 0.8384, 0.0535], ["Ga", 0.5005, 0.3345, 0.0526], ["Ga", 0.6658, 0.6675, 0.0531], ["Ga", 0.8352, 0.0013, 0.0517], ["Ga", 0.6674, 0.1669, 0.0519], ["Ga", 0.8336, 0.5004, 0.0525], ["Ga", 0.9998, 0.8335, 0.0532], ["Ga", 0.9985, 0.3322, 0.0529], ["N", 0.0, 0.5, 0.0662], ["N", 0.1667, 0.8333, 0.0662], ["N", 0.0, 0.0, 0.0662], ["N", 0.1667, 0.3333, 0.0662], ["N", 0.3333, 0.6667, 0.0662], ["N", 0.3333, 0.1667, 0.0662], ["N", 0.5, 0.5, 0.0662], ["N", 0.6667, 0.8333, 0.0662], ["N", 0.5, 0.0, 0.0662], ["N", 0.6667, 0.3333, 0.0662], ["N", 0.8333, 0.6667, 0.0662], ["N", 0.8333, 0.1667, 0.0662], ["Ga", 0.0, 0.5, 0.1063], ["Ga", 0.1667, 0.8333, 0.1063], ["Ga", 0.0, 0.0, 0.1063], ["Ga", 0.1667, 0.3333, 0.1063], ["Ga", 0.3333, 0.6667, 0.1063], ["Ga", 0.3333, 0.1667, 0.1063], ["Ga", 0.5, 0.5, 0.1063], ["Ga", 0.6667, 0.8333, 0.1063], ["Ga", 0.5, 0.0, 0.1063], ["Ga", 0.6667, 0.3333, 0.1063], ["Ga", 0.8333, 0.6667, 0.1063], ["Ga", 0.8333, 0.1667, 0.1063], ["N", 0.1667, 0.6667, 0.1194], ["N", 0.3333, 1.0, 0.1194], ["N", 0.1667, 0.1667, 0.1194], ["N", 0.3333, 0.5, 0.1194], ["N", 0.5, 0.8333, 0.1194], ["N", 0.5, 0.3333, 0.1194], ["N", 0.6667, 0.6667, 0.1194], ["N", 0.8333, 1.0, 0.1194], ["N", 0.6667, 0.1667, 0.1194], ["N", 0.8333, 0.5, 0.1194], ["N", 0.0, 0.8333, 0.1194], ["N", 1.0, 0.3333, 0.1194], ["Ga", 0.1667, 0.6667, 0.1594], ["Ga", 0.3333, 1.0, 0.1594], ["Ga", 0.1667, 0.1667, 0.1594], ["Ga", 0.3333, 0.5, 0.1594], ["Ga", 0.5, 0.8333, 0.1594], ["Ga", 0.5, 0.3333, 0.1594], ["Ga", 0.6667, 0.6667, 0.1594], ["Ga", 0.8333, 1.0, 0.1594], ["Ga", 0.6667, 0.1667, 0.1594], ["Ga", 0.8333, 0.5, 0.1594], ["Ga", 0.0, 0.8333, 0.1594], ["Ga", 1.0, 0.3333, 0.1594], ["N", 0.0, 0.5, 0.1725], ["N", 0.1667, 0.8333, 0.1725], ["N", 0.0, 0.0, 0.1725], ["N", 0.1667, 0.3333, 0.1725], ["N", 0.3333, 0.6667, 0.1725], ["N", 0.3333, 0.1667, 0.1725], ["N", 0.5, 0.5, 0.1725], ["N", 0.6667, 0.8333, 0.1725], ["N", 0.5, 0.0, 0.1725], ["N", 0.6667, 0.3333, 0.1725], ["N", 0.8333, 0.6667, 0.1725], ["N", 0.8333, 0.1667, 0.1725], ["Ga", 0.0, 0.5, 0.2125], ["Ga", 0.1667, 0.8333, 0.2125], ["Ga", 0.0, 0.0, 0.2125], ["Ga", 0.1667, 0.3333, 0.2125], ["Ga", 0.3333, 0.6667, 0.2125], ["Ga", 0.3333, 0.1667, 0.2125], ["Ga", 0.5, 0.5, 0.2125], ["Ga", 0.6667, 0.8333, 0.2125], ["Ga", 0.5, 0.0, 0.2125], ["Ga", 0.6667, 0.3333, 0.2125], ["Ga", 0.8333, 0.6667, 0.2125], ["Ga", 0.8333, 0.1667, 0.2125], ["N", 0.1667, 0.6667, 0.2256], ["N", 0.3333, 1.0, 0.2256], ["N", 0.1667, 0.1667, 0.2256], ["N", 0.3333, 0.5, 0.2256], ["N", 0.5, 0.8333, 0.2256], ["N", 0.5, 0.3333, 0.2256], ["N", 0.6667, 0.6667, 0.2256], ["N", 0.8333, 1.0, 0.2256], ["N", 0.6667, 0.1667, 0.2256], ["N", 0.8333, 0.5, 0.2256], ["N", 0.0, 0.8333, 0.2256], ["N", 1.0, 0.3333, 0.2256], ["H", 0.3333, 1.0, 0.2465], ["H", 0.1667, 0.1667, 0.2465], ["H", 0.3333, 0.5, 0.2465], ["H", 0.5, 0.8333, 0.2465], ["H", 0.6667, 0.6667, 0.2465], ["H", 0.6667, 0.1667, 0.2465], ["H", 0.8333, 0.5, 0.2465], ["H", 0.0, 0.8333, 0.2465], ["H", 1.0, 0.3333, 0.2465], ["O", 0.1525, 0.9363, 0.9031], ["O", 0.851, 0.1459, 0.8579], ["La", 0.5937, 0.1772, 0.6903], ["Tb", 0.8364, 0.0107, 0.6385], ["O", 0.0278, 0.0039, 0.6739], ["La", 0.1249, 0.9526, 0.8225], ["O", 0.2739, 0.0728, 0.7838], ["Tb", 0.6686, 0.5965, 0.8246], ["O", 0.4802, 0.1346, 0.9051], ["O", 0.7917, 0.8716, 0.905], ["O", 0.4119, 0.9727, 0.7096], ["Tb", 0.0284, 0.6228, 0.7082], ["O", 0.7251, 0.7949, 0.6643], ["O", 0.6658, 0.8678, 0.611], ["O", 0.8233, 0.656, 0.6145], ["O", 0.6755, 0.3443, 0.9623], ["O", 0.3668, 0.6859, 0.6684], ["O", 0.6485, 0.2907, 0.6106], ["O", 0.0475, 0.9918, 0.963], ["Tb", 0.4458, 0.2288, 0.8125], ["O", 0.2817, 0.3867, 0.7683], ["O", 0.4663, 0.9912, 0.9609], ["O", 0.171, 0.8033, 0.9635], ["O", 0.5973, 0.4019, 0.7821], ["O", 0.7978, 0.6643, 0.9649], ["La", 0.8321, 0.6401, 0.6592], ["O", 0.8245, 0.3563, 0.9159], ["La", 0.6447, 0.4204, 0.8843], ["Tb", 0.7682, 0.1814, 0.8194], ["Tb", 0.0236, 0.3564, 0.9319], ["O", 0.4761, 0.5753, 0.804], ["O", 0.1428, 0.8296, 0.7367], ["O", 0.2018, 0.2116, 0.8227], ["La", 0.5199, 0.5358, 0.7609], ["O", 0.3041, 0.1541, 0.7302], ["O", 0.2033, 0.6099, 0.7268], ["O", 0.5645, 0.1275, 0.7968], ["Tb", 0.1595, 0.9894, 0.6372], ["Tb", 0.7659, 0.3475, 0.7687], ["O", 0.2209, 0.4473, 0.8572], ["O", 0.9989, 0.0049, 0.6125], ["Tb", 0.2138, 0.9863, 0.6997], ["Tb", 0.9457, 0.7896, 0.8822], ["O", 0.0417, 0.7434, 0.7961], ["La", 0.8393, 0.9016, 0.7043], ["La", 0.3144, 0.708, 0.9483], ["O", 0.3406, 0.6654, 0.61], ["O", 0.1541, 0.3347, 0.9645], ["Tb", 0.326, 0.3683, 0.9369], ["Tb", 0.4367, 0.8837, 0.8159], ["Tb", 0.3362, 0.9344, 0.8795], ["Tb", 0.8611, 0.5291, 0.9451], ["Tb", 0.1767, 0.6834, 0.7671], ["Tb", 0.2473, 0.0012, 0.9424], ["Tb", 0.8987, 0.0163, 0.9389], ["Tb", 0.4866, 0.2995, 0.6343], ["La", 0.0734, 0.198, 0.865], ["O", 0.748, 0.7226, 0.7834], ["Tb", 0.2617, 0.4465, 0.8117], ["O", 0.175, 0.833, 0.612], ["La", 0.417, 0.7665, 0.712], ["O", 0.0009, 0.4857, 0.6117], ["O", 0.6834, 0.8549, 0.9601], ["O", 0.3113, 0.1506, 0.6094], ["O", 0.3621, 0.0234, 0.8369], ["O", 0.2455, 0.5114, 0.9196], ["O", 0.8579, 0.1798, 0.6114], ["O", 0.3594, 0.7887, 0.909], ["O", 0.4004, 0.8513, 0.7689], ["O", 0.038, 0.5156, 0.9629], ["O", 0.4739, 0.5432, 0.9632], ["La", 0.5155, 0.6759, 0.6373], ["O", 0.3467, 0.2077, 0.962], ["O", 0.9296, 0.5453, 0.7499], ["O", 0.4822, 0.4751, 0.6132], ["O", 0.3606, 0.1218, 0.6648], ["O", 0.8378, 0.1689, 0.9582], ["O", 0.9391, 0.9369, 0.8515], ["O", 0.802, 0.6155, 0.9109], ["O", 0.6201, 0.7853, 0.7333], ["O", 0.955, 0.9724, 0.7507], ["O", 0.4947, 0.5, 0.9065], ["Tb", 0.1724, 0.1631, 0.7602], ["O", 0.6661, 0.3897, 0.6637], ["Tb", 0.7118, 0.9041, 0.8611], ["Tb", 0.4214, 0.0548, 0.7537], ["O", 0.1113, 0.7949, 0.6713], ["O", 0.8407, 0.1737, 0.7791], ["O", 0.8681, 0.7119, 0.7109], ["O", 0.7573, 0.1342, 0.666], ["Tb", 0.6363, 0.1686, 0.9363], ["La", 0.7339, 0.9311, 0.7726], ["La", 0.1715, 0.6587, 0.6409], ["O", 0.6068, 0.6769, 0.8596], ["O", 0.2159, 0.6254, 0.8088], ["O", 0.5465, 0.3851, 0.8436], ["O", 0.628, 0.2134, 0.7357], ["O", 0.9593, 0.5053, 0.6688], ["Tb", 0.3892, 0.6151, 0.8802], ["O", 0.0619, 0.1949, 0.9134], ["Tb", 0.0162, 0.598, 0.8304], ["O", 0.1227, 0.7921, 0.8561], ["Tb", 0.8286, 0.3288, 0.6382], ["Tb", 0.9274, 0.7513, 0.7575], ["Tb", 0.6614, 0.6775, 0.9332], ["O", 0.6605, 0.9396, 0.8171], ["O", 0.8568, 0.4035, 0.8116], ["O", 0.8347, 0.5985, 0.8536], ["O", 0.4645, 0.8362, 0.8592]]}, "definitions": "The barrier for holes is the channel's valence edge less the insulator's, and that for electrons is the insulator's conduction edge less the channel's. By our own rule, the glass's valence edge passes over one filled level for every 20 anions, which in oxides usually puts it 0.2 to 0.7 eV under the highest, and with nitrogen can put it further. Its conduction edge passes over up to as many empty levels that are spread over fewer than ten atoms.", "run_times": ["r²SCAN and HSE06 on the channel's crystal in our DFT code (4 atoms): 11 s on 16 vCPUs (Intel Xeon).", "melt, quench and vibrations of the glass with PET-MAD, 6 runs (100 atoms): 1,572 to 2,591 s each on 4 vCPUs (AMD EPYC).", "r²SCAN relaxation of the glass in our DFT code, 6 runs (100 atoms): 212 to 774 s each on 16 vCPUs (AMD EPYC, Intel Xeon).", "levels of the glass in our DFT code, once with HSE06 and twice with dielectric-dependent PBE0, 6 runs (100 atoms): 297 to 565 s each on 16 vCPUs (AMD EPYC, Intel Xeon).", "melt and quench of the insulator on the channel with PET-MAD, 10 runs (277 atoms): 703 to 4,373 s each on 16 vCPUs (AMD EPYC, Intel Xeon).", "r²SCAN relaxation of the stack in our DFT code, 10 runs (367 atoms): 585 to 1,460 s each on 16 vCPUs (AMD EPYC, Intel Xeon)."]}